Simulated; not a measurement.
{"formula": "Zn2SnSiAs4", "space_group": "I-4", "property": "second-order optical susceptibility", "method": {"name": "r²SCAN perturbation theory to third order, for the electrons at low frequency with the ions held", "program": "The DFT code, with our own scripts for the figures over directions", "known_error": "In our tests on CdTe, ZnGeP₂, GaAs and ZnO, whose gaps in r²SCAN are under 1.5 eV, the largest entries were 1.2, 1.2, 1.35 and 3.2 times those measured with infrared light (ZnO's by Zu et al., arXiv:2304.14532), and a smaller entry was far rougher."}, "notes": ["The response has local fields but no excitons, and keeps r²SCAN's own gap, which is about 1.0 eV on its k-mesh, though a mesh can miss the band edges.", "d is half of χ⁽²⁾, in Voigt's notation with x, y and z along a, b and c. Symmetry, and Kleinman's at low frequency, gives the entries that aren't listed, and all change sign in the inverted crystal.", "A powder's d is Kurtz and Perry's root mean square over orientations, which ignores phase matching. The largest d is a size, without its sign.", "The values leave out spin–orbit coupling."], "values": {"powder_d_pm_per_V": 110, "largest_d_with_pump_and_harmonic_polarised_alike_pm_per_V": 150, "light_polarised_for_that_d": "at θ = 55° from z and φ = 40° from x", "d_pm_per_V": {"d14": -128, "d31": -24.3}, "refractive_indices_for_light_polarised": {"across c": 3.474, "along c": 3.483}, "miller_ratio_pm_per_V": 0.081}, "structure": {"cell": {"a": 5.733, "c": 11.356}, "sites": [["Zn", "2a", 0, 0, 0], ["Zn", "2c", 0, 0.5, 0.25], ["Sn", "2b", 0, 0, 0.5], ["Si", "2d", 0, 0.5, 0.75], ["As", "8g", 0.2297, 0.2454, 0.8672]], "relaxed_in": "r²SCAN", "starting_structure": "a calculated one from the Open Quantum Materials Database"}, "ground_state": {"method": "r²SCAN", "program": "dft", "energy_above_hull_meV_per_atom": 7, "magnetic_order": "none"}, "notes_on_the_results": {"notes": ["Miller's ratio is the powder's d over the cube of the mean linear susceptibility. The run bounds its own numerical error at 0.05 pm/V in an entry of d.", "The remaining notes are on the crystal's structure and ground state.", "At its size, the gap in r²SCAN is typically 20 to 40% too narrow, by our tests, and can be under half the real one."]}, "run_times": {"this_property": ["r²SCAN DFPT Raman tensors and χ⁽²⁾ with their ground state (8 atoms, 4×4×4 k-mesh, 9×9×9 k-mesh for the density and further k-points of its own for the field's response): 18 min on 16 vCPUs (AMD EPYC)."]}}